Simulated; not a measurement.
{"formula": "Ca2MgAg3Ga4", "space_group": "P-4m2", "property": "plasma frequency and Fermi velocity", "method": {"name": "r²SCAN", "program": "The DFT code and BoltzTraP2 26.3.1", "known_error": "In our tests on 28 metals, its plasma frequencies missed the measured ones by 13% in the median and were mostly too high, most of all in the magnets Fe and FeSn, at 1.7 and 2.6 times the measured."}, "notes": ["BoltzTraP2 interpolated the bands from 654 irreducible k-points. The sums over the Fermi surface are at 300 K, without spin–orbit coupling. The plasma frequency is Drude's, unscreened. All electrons are taken to have one mean free path λ, which isn't calculated. Correlations that make electrons heavier are left out."], "values": {"plasma_frequency_eV": 6.15, "rms_fermi_velocity_1e5_m_per_s": 8.2, "resistivity_times_mean_free_path_1e-16_ohm_m2": 11.0, "lowest_plasma_frequency_eV": 5.31, "highest_plasma_frequency_eV": 6.53, "resistivity_times_mean_free_path_along_best_axis_1e-16_ohm_m2": 9.55, "resistivity_times_mean_free_path_along_worst_axis_1e-16_ohm_m2": 15.6}, "structure": {"cell": {"a": 4.197, "c": 11.82}, "sites": [["Ca", "2g", 0, 0.5, 0.2567], ["Mg", "1a", 0, 0, 0], ["Ag", "1b", 0.5, 0.5, 0], ["Ag", "2g", 0, 0.5, 0.6369], ["Ga", "1c", 0.5, 0.5, 0.5], ["Ga", "1d", 0, 0, 0.5], ["Ga", "2g", 0, 0.5, 0.8521]], "relaxed_in": "r²SCAN", "starting_structure": "a calculated one from the Alexandria database"}, "ground_state": {"method": "r²SCAN", "program": "dft", "energy_above_hull_meV_per_atom": 113, "magnetic_order": "none"}, "notes_on_the_results": {"notes": ["The plasma frequency is 6.53 eV in the ab plane and 5.31 along c, with a root mean square of 6.15. On their own k-mesh, these sums have 0.45 states per eV and atom at the Fermi level.", "The resistivity times λ is 9.55 × 10⁻¹⁶ Ω m² in the ab plane and 15.6 along c, with a harmonic mean of 11.0."]}, "run_times": {"this_property": ["r²SCAN single point with band energies (10 atoms, 256 k-points, bands at 50 k-points): 26 s on 4 vCPUs (Intel Xeon).", "r²SCAN single point with band energies, 6 runs (10 atoms, 256 k-points): from 15 s (bands at 105 k-points) to 57 s (bands at 320 k-points) on 16 vCPUs, summing to 2.9 min.", "BoltzTraP2, band interpolation and Boltzmann transport, 4 runs (10 atoms, 9 bands): from 14 s (50 irreducible k-points) to 19 s (654 irreducible k-points) on 4 vCPUs (AMD EPYC), summing to 64 s.", "Together these used 52 vCPU-minutes."]}}